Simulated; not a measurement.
{"formula": "Na2TiF5", "space_group": "P2_1/c", "property": "orbital make-up of the electronic states", "method": {"name": "r²SCAN+U (U = 1.4 eV on Ti), with Löwdin's projections of the states", "program": "our DFT code", "known_error": "In our tests on eleven compounds of Cr to Ni, VASP's U, which acts on other orbitals than our DFT code's, gave the d states 1 to 9 points more of the valence edge, in one made the lowest empty state another band's, and moved the d states' centre up by up to 0.4 eV and the anion's p down by up to 0.6 in the five where those were compared, while another choice of orbitals often changes a share by 10 to 60% of itself."}, "notes": ["Our DFT code projects the states on free atoms' orbitals, made orthogonal by Löwdin's method, and our own script averages over energy, so counts and shares are approximate.", "A shell's centre is the mean energy of the middle 80% of its filled states, over all its element's atoms, and its marks are the means around their 10% and 90% points. Its count includes its share of the bonds, so a formally empty shell has one too.", "What a shell has below the lowest energy that is counted, as in the 2s bands of N, O and F, is left out, so its count can be short.", "Energies are from the valence-band top, and states are counted down to −12 eV. A shell may have gaps between its marks, so its centre is a mean and needn't be a level. Weight in a distant band can pull a mark far out, and the centre too.", "The U lowers the filled states of the shell that it acts on and raises the empty ones, so these figures depend on its size.", "The shares of the highest filled and the lowest empty state are means over any states that are degenerate with them. Those within 0.3 eV can differ, since a flatter band nearby can outweigh that state.", "The rest of the states lies in shells that aren't named, such as most elements' outer s, or in no orbital, as between the atoms. Most metals' empty p shells aren't projected on, so their neighbours' counts and shares take in part of that weight.", "The remaining notes are on the crystal's structure and ground state.", "In our tests on five chlorides and bromides, the gap in r²SCAN with a U was up to 1.5 eV too narrow. We have tested no fluoride, whose gap may be several eV too narrow.", "r²SCAN+U can choose the wrong magnetic order, or give one to a crystal that really has none.", "A U can give moments to a compound with one d electron that really has none, as it does the metal SrVO₃, and VO₂, whose ions really pair."], "caution": "The crystal's structure or ground state is in some doubt; see the notes after the results.", "values": {"filled_shells": {"Ti 3d": {"electrons_per_atom": 2.0, "centre_eV": -3.58, "lower_mark_eV": -7.0, "upper_mark_eV": 0.0}, "F 2p": {"electrons_per_atom": 5.7, "centre_eV": -5.51, "lower_mark_eV": -6.8, "upper_mark_eV": -4.5}}, "shares_within_0.3_eV_of_the_valence_band_top_percent": {"Ti 3d": 85, "F 2p": 13, "the rest": 2}, "shares_within_0.3_eV_of_the_conduction_band_bottom_percent": {"Ti 3d": 88, "F 2p": 9, "the rest": 2}, "shares_of_the_highest_filled_state_percent": {"Ti 3d": 84, "F 2p": 14, "the rest": 2}, "shares_of_the_lowest_empty_state_percent": {"Ti 3d": 91, "F 2p": 8, "the rest": 1}, "other_spins_edge_below_the_valence_band_top_eV": 4.24, "other_spins_edge_above_the_conduction_band_bottom_eV": 0.63, "top_and_bottom_have_opposite_spins": false}, "structure": {"cell": {"a": 7.471, "b": 5.283, "c": 11.141, "beta": 108.19}, "sites": [["Na", "4e", 0.1537, 0.065, 0.3154], ["Na", "4e", 0.3458, 0.5052, 0.1387], ["Ti", "2a", 0, 0, 0], ["Ti", "2b", 0.5, 0, 0], ["F", "4e", 0.0182, 0.2384, 0.6267], ["F", "4e", 0.1195, 0.7147, 0.6451], ["F", "4e", 0.248, 0.1555, 0.9957], ["F", "4e", 0.3889, 0.692, 0.9245], ["F", "4e", 0.4432, 0.1687, 0.8302]], "relaxed_in": "r²SCAN+U (U = 1.4 eV on Ti)", "starting_structure": "a calculated one from the Materials Project"}, "ground_state": {"method": "r²SCAN+U", "program": "our DFT code", "energy_above_hull_meV_per_atom": 8, "magnetic_order": "ferromagnetic", "kind_of_order_is_decided_in_this_method": false}, "notes_on_the_results": {"notes": ["The remaining notes are on the crystal's structure and ground state.", "The magnetic order is undecided, since the lowest states are too close to rank with confidence.", "The electrons with a U may settle in several states, and this is the lowest that a search found in this cell."]}, "run_times": {"this_property": ["Our DFT code, r²SCAN+U single point with density of states (32 atoms, 60 k-points, 528-point k-mesh for the density of states, spin-polarised): 5.1 min on 16 vCPUs (Intel Xeon)."]}}